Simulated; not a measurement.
{"formula": "SrCu2(BO3)2", "space_group": "I-42m", "property": "dielectric response", "method": {"name": "r²SCAN finite displacements for the vibrations and the Born charges, by forces and Berry phases, and HSE06 perturbation theory for the electronic permittivity, at 0 K, in its magnetic order and averaged over that order's domains", "program": "dft", "known_error": "In our tests of this method on magnetic insulators in which HSE06 gave a value, most of them with a U, the electronic permittivity was typically 5% from the measured one (12 crystals, whose mean errors reached 10%), and the static one typically 7% (15, many measured at room temperature, whose mean errors reached 21%)."}, "notes": ["Perturbation theory here doesn't take r²SCAN with spin, so the electronic permittivity is HSE06's, on the same structure.", "The indices and the reflectance, at normal incidence, hold well below the gap and above the vibrations, and the polarisability is by Clausius and Mossotti's relation. A single permittivity is a mean over directions, and the single index and the reflectance follow from the mean electronic permittivity. The principal indices are listed lowest first, and the birefringence is their spread.", "Tensors have x along a and y in the plane of a and b, and a Born tensor is that of the atom at its site's listed position, with a row for each direction of the field. An element's sites are numbered in the structure's order.", "The listed frequencies are harmonic, at Γ and transverse, with each degenerate set given once. Stability away from Γ wasn't calculated.", "The static permittivity is for a cell that keeps its shape, so it leaves out any part from a piezoelectric strain.", "The remaining notes are on the crystal's structure and ground state.", "A non-collinear magnetic order, of which none was calculated, may be lower.", "r²SCAN can choose the wrong magnetic order, or give one to a crystal that really has none."], "caution": "The crystal's structure or ground state is in some doubt; see the notes after the results.", "structure": {"cell": {"a": 8.999, "c": 6.68}, "sites": [["Sr", "4c", 0, 0.5, 0], ["Cu", "8i", 0.1148, 0.1148, 0.2232], ["B", "8i", 0.2042, 0.2042, 0.7582], ["O", "8i", 0.0982, 0.0982, 0.7872], ["O", "16j", 0.1462, 0.328, 0.2447]], "relaxed_in": "r²SCAN", "starting_structure": "a calculated one from the Materials Project"}, "values": {"static_permittivity": 6.67, "electronic_permittivity": 3.02, "ionic_permittivity": 3.64, "refractive_index": 1.74, "principal_refractive_indices": [1.577, 1.815, 1.815], "birefringence": 0.238, "reflectance_below_the_gap": 0.073, "electronic_polarisability_Å3_per_formula_unit": 13.0, "static_permittivity_tensor": [[6.9, 0, 0], [0, 6.9, 0], [0, 0, 6.19]], "electronic_permittivity_tensor": [[3.29, 0, 0], [0, 3.29, 0], [0, 0, 2.49]], "born_charges_e": [{"site": "Sr", "mean": 2.69, "tensor": [[2.67, 0, 0], [0, 2.76, 0], [0, 0, 2.63]]}, {"site": "Cu", "mean": 1.65, "tensor": [[2.04, 0.33, 0.1], [0.33, 2.04, 0.1], [0.1, 0.1, 0.86]]}, {"site": "B", "mean": 2.0, "tensor": [[2.65, 0.99, -0.33], [0.99, 2.65, -0.33], [-0.26, -0.26, 0.7]]}, {"site": "O1", "mean": -1.68, "tensor": [[-2.09, -0.83, 0.15], [-0.83, -2.09, 0.15], [0.1, 0.1, -0.86]]}, {"site": "O2", "mean": -1.66, "tensor": [[-2.11, -0.06, -0.14], [0.14, -1.86, -0.07], [-0.1, -0.06, -1.01]]}], "infrared_active_frequencies_cm-1": [80, 90, 108, 115, 137, 145, 159, 208, 212, 227, 310, 313, 418, 438, 439, 659, 676, 678, 686, 708, 937, 958, 1240, 1332, 1379], "permittivity_that_each_adds": [0.0, 0.54, 0.0, 0.0, 0.96, 0.02, 0.03, 0.59, 0.0, 0.0, 0.4, 0.0, 0.52, 0.01, 0.0, 0.06, 0.04, 0.07, 0.0, 0.0, 0.0, 0.0, 0.11, 0.25, 0.0], "other_optical_frequencies_cm-1": [42, 111, 117, 164, 192, 196, 231, 265, 278, 296, 317, 375, 450, 474, 604, 660, 678, 692, 958, 1203, 1237, 1353], "highest_polar_longitudinal_frequency_cm-1": 1424}, "ground_state": {"method": "r²SCAN", "program": "dft", "energy_above_hull_meV_per_atom": 35, "magnetic_order": "antiferromagnetic"}, "notes_on_the_results": {"notes": ["Of the 3.64 that the ions add to the mean permittivity, 0.96 comes from the vibration at 137 cm⁻¹ (kinetic energy 67% Sr, 17% Cu and 14% O), 0.59 from that at 208 cm⁻¹ (52% O, 28% Cu and 13% B) and 0.54 from that at 90 cm⁻¹ (45% Sr, 40% O and 15% Cu). The polar vibrations' mean frequency, weighted by what each adds and taken over inverse squares, is 160 cm⁻¹.", "The lowest optical vibration's kinetic energy is 71% Cu and 28% O, and the highest one's 72% B and 28% O.", "For comparison, the crystal was relaxed again and calculated wholly in PBEsol, with a U of 7 eV on Cu. Its volume there is 0.3% smaller. Its gap on the k-mesh is then 1.76 eV. That gives a mean electronic permittivity of 3.62 and a static one of 7.83, with the lowest vibration at 72 cm⁻¹. That relaxation, and any run in PBEsol with phonons or Berry phases, count in this record's times, but not in its values.", "The remaining notes are on the crystal's structure and ground state.", "The crystal's relaxation began in space group I4cm with 22 atoms in the primitive cell, and didn't keep that symmetry.", "Without a U, the gap in r²SCAN of a compound with moments on an open d shell can be several times too narrow."]}, "run_times": {"this_property": ["r²SCAN finite-difference Γ-point phonons with their ground state (44 atoms, 30 k-points, spin-polarised): 34 min on 16 vCPUs (AMD EPYC).", "r²SCAN single point with Berry-phase polarisation, 67 runs (44 atoms, 48 k-points, spin-polarised): 27 to 86 s each on 16 vCPUs, summing to 72 min.", "HSE06 single point (44 atoms, 9 k-points, spin-polarised): 76 s on 16 vCPUs (AMD EPYC).", "HSE06 DFPT permittivity and Born charges with their ground state (44 atoms, 9 k-points, further k-points of its own for the field's response, spin-polarised): 7.1 min on 32 vCPUs (AMD EPYC).", "PBEsol+U single point, 2 runs (44 atoms, 16 k-points, spin-polarised): 45 to 52 s each on 4 vCPUs (AMD EPYC).", "PBEsol+U single point (44 atoms, 96 k-points, spin-polarised): 84 s on 16 vCPUs (AMD EPYC).", "PBEsol+U search for the lowest filling of the orbitals (44 atoms, 9 k-points, spin-polarised, light settings): 76 s on 4 vCPUs (AMD EPYC).", "PBEsol+U relaxation (44 atoms, 16 k-points, spin-polarised, 8 steps): 40 s on 16 vCPUs (AMD EPYC).", "PBEsol+U single point with band energies, 2 runs (44 atoms, 96 k-points, spin-polarised): 89 s (bands at 38 k-points) and 2.9 min (bands at 58 k-points) on 16 vCPUs (AMD EPYC).", "PBEsol+U DFPT Γ-point phonons, permittivity and Born charges with their ground state (44 atoms, 30 k-points, further k-points of its own for the field's response, spin-polarised): 22 min on 16 vCPUs (AMD EPYC).", "Together these used 40 vCPU-hours."]}}